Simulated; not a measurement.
{"formula": "HfMo3", "space_group": "Immm", "property": "optical response and colour of a metal", "method": {"name": "r²SCAN", "program": "dft", "known_error": "In our tests on 21 metals, its reflectance near 633 nm missed the measured one by 4 percentage points in the median, but by 19 to 28 in copper, TiN and AuAl₂, and in an earlier test by 38 in VN."}, "notes": ["The spectrum is that of independent particles, without local fields or spin–orbit coupling. The free electrons' damping isn't calculated, but taken as 0.1 eV. The transitions between bands are smeared by 0.1 eV, and their lifetimes, which would smooth peaks and dips, are left out.", "A reflectance is a flat surface's at normal incidence, and the colour is that of its mirror reflection in daylight. They and ε are means over polarisations. The film is free-standing and has that mean ε, and the sunlight is AM1.5G. The sphere is far smaller than the wavelength, and a value for a range is a mean over photon energy.", "The lowest plasmon is taken as the first energy at which ε₁ rises through zero with an ε₂ under 2, or under 5 if that zero is sharp. The strongest peak of energy loss can lie far higher. Over 8 eV ε₁ often grazes zero, so the plasmon can be many eV wide, and another zero could have counted. Its energy hasn't been tested against measurement."], "values": {"unscreened_plasma_energy_of_free_electrons_eV": 6.12, "least_unscreened_plasma_energy_over_polarisations_eV": 5.51, "polarisation_of_plasmon_and_onset": "along a", "lowest_plasmon_eV": 11.01, "interband_onset_eV": null, "reflectance_percent": {"450 nm": 57, "550 nm": 60, "633 nm": 64, "650 nm": 64}, "permittivity_at_633_nm": {"ε1": -5.3, "ε2": 33}, "interband_ε2": {"0.5 eV": 73, "0.75 eV": 58, "1 eV": 50, "1.25 eV": 46, "1.5 eV": 37, "2 eV": 31, "3 eV": 22, "5 eV": 16}, "plasmonic_quality_−ε1/ε2_at_633_nm": 0.16, "colour_CIELAB": {"L*": 82, "a*": 1, "b*": 3, "C*": 3}, "sunlight_absorbed_by_an_opaque_piece_percent": 34, "daylight_through_a_10_nm_film_percent": 15, "width_of_hyperbolic_range_eV": 0.0, "absorption_of_a_small_sphere_in_water_um2_per_um3": {"400 to 700 nm": 10, "700 to 1350 nm": 3.4}, "mean_interband_ε2_from_800_to_2500_nm": 52}, "structure": {"cell": {"a": 3.228, "b": 4.551, "c": 9.124}, "sites": [["Hf", "2a", 0, 0, 0], ["Mo", "2c", 0.5, 0.5, 0], ["Mo", "4j", 0.5, 0, 0.2608]], "relaxed_in": "r²SCAN", "starting_structure": "a calculated one from the Alexandria database"}, "ground_state": {"method": "r²SCAN", "program": "dft", "energy_above_hull_meV_per_atom": 69, "magnetic_order": "none"}, "notes_on_the_results": {"notes": ["The free electrons' plasma energy is 6.12 eV (6.5 along a, 6.3 along b and 5.5 along c). The plasmon is given for light polarised along a, where the crystal conducts best. With the transitions between bands, the lowest plasmon lies at 11.01 eV, where that polarisation's ε₁ rises through zero and ε₂, with the free electrons' part, is 1.4.", "For light polarised along a, the ε₂ of the transitions between bands is already over 1 at 0.3 eV, the lowest energy that is looked at, so no onset is given. A clear window, in which it stays under 1 just above the plasmon, is looked for only where the plasmon lies under 5 eV.", "At 633 nm, depending on the polarisation, it reflects 65% along a, 63% along b and 64% along c, a contrast of 2 points.", "The absorption of a small sphere of it in water has no strong, clear peak between 0.5 and 5 eV, but rises to 33 μm² per μm³ by 5 eV. The sphere's plasmon needs ε₁ near −3.5 and a small ε₂.", "From 1.28 eV to 1.80 eV, ε₁ is negative for one polarisation and positive for another. But to count as hyperbolic it has to be larger in size than ε₂ in both, and no such range is 0.05 eV wide. Within that stretch it comes nearest at 1.48 eV, where ε is −6.3 + 39i along a, −18 + 35i along b and 2.9 + 40i along c."]}, "run_times": {"this_property": ["r²SCAN single point with independent-particle optics (4 atoms, 960 k-points, 480-point k-mesh for the optics, 76 bands, k·p interpolation between the k-points): 2.5 min on 4 vCPUs (Intel Xeon)."]}}